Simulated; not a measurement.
{"formula": "HfP", "space_group": "R3m", "property": "Bader charges", "method": {"name": "r²SCAN, with Bader's analysis of the density", "program": "our DFT code", "known_error": "In our tests on over 100 crystals, our DFT code's and VASP's mean charges of an element differed by 0.01 e in the median, and by about 0.3 e at most, in perchlorates, where our DFT code's match a calculation with all the electrons."}, "notes": ["Sites are numbered by element in the order of the structure's list, and are given only where an element's atoms differ by 0.05 e or more.", "A Bader charge is not an oxidation state: in a salt it's usually smaller, and in an alloy it also counts how the atoms share the space.", "Our own script averages the atoms' charges, and gives any maximum of the density on a bond between two like atoms of a non-metal or metalloid to those atoms.", "Electrons between the atoms, as in an electride, count as an atom's unless the density has a maximum there.", "The values leave out spin–orbit coupling."], "caution": "The crystal's structure or ground state is in some doubt; see the notes after the results.", "values": {"mean_charges_e": {"Hf": 1.73, "P": -1.73}, "charges_of_unlike_sites_e": {"Hf1": 1.81, "Hf2": 1.65, "P1": -1.61, "P2": -1.85}, "mean_basin_volumes_Å3": {"Hf": 13.6, "P": 22.4}}, "structure": {"cell": {"a": 3.628, "c": 18.942}, "sites": [["Hf", "3a", 0, 0, 0], ["Hf", "3a", 0, 0, 0.1773], ["P", "3a", 0, 0, 0.4209], ["P", "3a", 0, 0, 0.5896]], "relaxed_in": "r²SCAN", "starting_structure": "a calculated one from the Alexandria database"}, "ground_state": {"method": "r²SCAN", "program": "our DFT code", "energy_above_hull_meV_per_atom": 54, "magnetic_order": "none"}, "notes_on_the_results": {"notes": ["The remaining notes are on the crystal's structure and ground state.", "The crystal lies 54 meV per atom above another structure of this formula, one from the Materials Project in space group P6_3/mmc."]}, "run_times": {"this_property": ["Our DFT code, r²SCAN single point with Bader charges (4 atoms, 2,916 k-points): 28 s on 4 vCPUs (AMD EPYC)."]}}